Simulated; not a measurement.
{"formula": "Pd6Sn2P", "space_group": "P-62m", "property": "Bader charges", "method": {"name": "r²SCAN, with Bader's analysis of the density", "program": "our DFT code", "known_error": "In our tests on over 100 crystals, our DFT code's and VASP's mean charges of an element differed by 0.01 e in the median, and by about 0.3 e at most, in perchlorates, where our DFT code's match a calculation with all the electrons."}, "notes": ["Sites are numbered by element in the order of the structure's list, and are given only where an element's atoms differ by 0.05 e or more.", "A Bader charge is not an oxidation state: in a salt it's usually smaller, and in an alloy it also counts how the atoms share the space.", "Our own script averages the atoms' charges, and gives any maximum of the density on a bond between two like atoms of a non-metal or metalloid to those atoms.", "Electrons between the atoms, as in an electride, count as an atom's unless the density has a maximum there.", "The values leave out spin–orbit coupling."], "structure": {"cell": {"a": 6.979, "c": 3.43}, "sites": [["Pd", "3f", 0.2453, 0, 0], ["Pd", "3g", 0.6153, 0, 0.5], ["Sn", "2c", "1/3", "2/3", 0], ["P", "1b", 0, 0, 0.5]], "relaxed_in": "r²SCAN", "starting_structure": "a calculated one from the Alexandria database"}, "values": {"mean_charges_e": {"Pd": -0.23, "Sn": 0.69, "P": -0.02}, "charges_of_unlike_sites_e": {"Pd1": -0.18, "Pd2": -0.27}, "mean_basin_volumes_Å3": {"Pd": 16.6, "Sn": 16.3, "P": 12.6}}, "ground_state": {"method": "r²SCAN", "program": "our DFT code", "energy_above_hull_meV_per_atom": 4, "magnetic_order": "none"}, "run_times": {"this_property": ["Our DFT code, r²SCAN single point with Bader charges (9 atoms, 686 k-points): 33 s on 4 vCPUs (AMD EPYC)."]}}